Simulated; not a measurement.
{"formula": "Ca2Ag3Au", "space_group": "Cm", "property": "orbital make-up of the electronic states", "method": {"name": "r²SCAN, with Löwdin's projections of the states", "program": "our DFT code", "known_error": "In our tests on 61 crystals, our DFT code and VASP agreed within 0.05 eV on a centre and 1 point on a share nine times in ten, but another choice of orbitals often changes a share by 10 to 60% of itself, and typically moves a centre by 0.1 eV, or by 0.3 for an early metal's d and 0.7 for a metal's p."}, "notes": ["Our DFT code projects the states on free atoms' orbitals, made orthogonal by Löwdin's method, and our own script averages over energy, so counts and shares are approximate.", "A shell's centre is the mean energy of the middle 80% of its filled states, over all its element's atoms, and its marks are the means around their 10% and 90% points. Its count includes its share of the bonds, so a formally empty shell has one too.", "Energies are from the Fermi level, and states are counted down to −12 eV. A shell may have gaps between its marks, so its centre is a mean and needn't be a level. Weight in a distant band can pull a mark far out, and the centre too.", "Densities of states are of both spins, and are converged to about 5%, except beside narrow peaks and in dips. Those at the Fermi level are averaged over about 0.1 eV, so beside a steep edge they take in its tail.", "The empty d shell of Ca is projected on for the shares, and not for the counts.", "The d shell of Ca is wide enough to take in part of the neighbours' states, so its weight at the Fermi level can be too high.", "These states are calculated without spin–orbit coupling, which would split Au 5d."], "caution": "Some of these results are doubtful; see the notes after them.", "structure": {"cell": {"a": 10.769, "b": 4.649, "c": 7.194, "beta": 130.66}, "sites": [["Ca", "2a", 0, 0, 0], ["Ca", "2a", 0.0924, 0, 0.596], ["Ag", "2a", 0.3808, 0, 0.5847], ["Ag", "2a", 0.385, 0, 0.1902], ["Ag", "2a", 0.7072, 0, 0.3999], ["Au", "2a", 0.7056, 0, 0.9933]], "relaxed_in": "r²SCAN", "starting_structure": "a calculated one from the Open Quantum Materials Database"}, "values": {"filled_shells": {"Ag 4d": {"electrons_per_atom": 9.9, "centre_eV": -4.99, "lower_mark_eV": -5.9, "upper_mark_eV": -3.7}, "Au 5d": {"electrons_per_atom": 9.8, "centre_eV": -4.59, "lower_mark_eV": -5.8, "upper_mark_eV": -3.5}}, "states_at_the_fermi_level_per_eV_per_atom": 0.33, "mean_states_per_eV_per_atom_in_ranges_from_the_fermi_level": {"−1.5 to 0 eV": 0.3, "−0.3 to 0 eV": 0.31, "0 to 0.3 eV": 0.37, "0 to 1.5 eV": 0.54}, "shares_at_the_fermi_level_percent": {"Ca 3d": 32, "Ag 4d": 4, "Au 5d": 2, "the rest": 62}, "states_at_the_fermi_level_per_eV_per_atom_of_its_element": {"Ca 3d": 0.32, "Ag 4d": 0.026, "Au 5d": 0.041}}, "ground_state": {"method": "r²SCAN", "program": "our DFT code", "energy_above_hull_meV_per_atom": 21, "magnetic_order": "none"}, "notes_on_the_results": {"notes": ["Within 1.5 eV of the Fermi level the density of states, per eV and atom and averaged over about 0.1 eV, is highest (0.71) at +1.15 eV. Within 1.5 eV of the Fermi level it is lowest (0.22) at the lower end of that range.", "The rest of the states lies in shells that aren't named, such as most elements' outer s, or in no orbital, as between the atoms. At the Fermi level it is so large that the named shells are a poor description. Most metals' empty p shells aren't projected on, so their neighbours' counts and shares take in part of that weight."]}, "run_times": {"this_property": ["Our DFT code, r²SCAN single point with density of states, 2 runs (6 atoms, 9×9×9 k-mesh, 16×16×16 k-mesh for the density of states): 71 to 81 s each on 16 vCPUs (AMD EPYC).", "Of these, the runs added for the analysis of the shells (methods run: r²SCAN) used 19 vCPU-minutes.", "Of these, the runs added for the analysis of the Fermi level (methods run: r²SCAN) used 22 vCPU-minutes.", "A calculation may also rest on runs that weren't added for it."]}}